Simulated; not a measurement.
{"formula": "Cu2ZnSnTe2Se2", "space_group": "Fmm2", "property": "Seebeck coefficient against doping and temperature", "of": {"carriers": "electrons"}, "method": {"name": "Boltzmann equation at a constant relaxation time, on r²SCAN's bands with spin–orbit coupling and without rVV10", "program": "The DFT code and BoltzTraP2 26.3.1", "known_error": "In our tests on six undoped semimetals at 300 K, it had the wrong sign in four, and missed the measured coefficients by 9 to 177 μV/K. In later tests with the DFT code on ScAs and WSi₂, whose bands overlap by over 1 eV, it had the right signs, and missed their small coefficients by up to 7 μV/K. Our only test on a doped crystal whose bands overlap by over 0.1 eV in r²SCAN was Cu₃SbSe₄, which is really a semiconductor, and there it missed measured coefficients by up to 340 μV/K."}, "notes": ["BoltzTraP2 interpolated the bands from 459 k-points that symmetry leaves distinct, and misses further points near the edges by about 2 meV.", "Each mass is that of one parabolic band with as many electrons and the same conductivity or Seebeck coefficient. Those are of the electrons alone, and count the undoped crystal's own among them.", "The values without an axis are for grains of all orientations side by side.", "While one sign of carrier conducts, the coefficient depends on how the relaxation time changes with energy, and not on its length. The second set of values has scattering in proportion to the density of states, which in doped crystals missed measurements by more, nearly always falling short, and sometimes had the wrong sign. Among undoped semimetals it had the measured sign in CoSi, NbP, NbAs, TaAs and ScAs, but on r²SCAN's bands not in Fe₂VAl.", "Doping only moves the Fermi level in the static crystal's bands, which is crude at 10²¹ per cm³. Phonon drag and polarons are left out, and whether the crystal can be so doped or so heated isn't calculated.", "The remaining notes are on the crystal's structure and ground state.", "r²SCAN+rVV10 puts Cu's and Ag's filled d levels too high, so such a compound's gap is typically 0.6 to 1.1 eV too narrow, and can close."], "caution": "Some of these results are doubtful; see the notes after them.", "structure": {"cell": {"a": 8.273, "b": 8.376, "c": 11.742}, "sites": [["Cu", "8b", 0.25, 0.25, 0], ["Zn", "4a", 0, 0, 0.2274], ["Sn", "4a", 0, 0, 0.7329], ["Te", "8c", 0, 0.2368, 0.3743], ["Se", "8d", 0.2429, 0, 0.1029]], "relaxed_in": "r²SCAN+rVV10", "starting_structure": "a calculated one from the Open Quantum Materials Database"}, "values": {"net_doping_per_cm3": [1e+18, 1e+19, 1e+20, 1e+21], "seebeck_coefficient_microvolt_per_K": {"300 K": [16, 12, -30, -22], "600 K": [12, 7, -42, -45], "900 K": [7, 3, -40, -65]}, "seebeck_coefficient_with_scattering_by_density_of_states_microvolt_per_K": {"300 K": [-50, -51, -27, 7], "600 K": [-58, -57, -38, 20], "900 K": [-51, -50, -37, 25]}, "seebeck_coefficient_by_axis_microvolt_per_K": {"a": {"300 K": [36, 32, -27, -27], "600 K": [41, 35, -29, -53], "900 K": [40, 34, -19, -74]}, "b": {"300 K": [-28, -28, -33, -23], "600 K": [-49, -51, -64, -47], "900 K": [-63, -65, -84, -70]}, "c": {"300 K": [25, 21, -29, -3], "600 K": [22, 17, -34, -14], "900 K": [21, 17, -21, -25]}}, "conductivity_over_relaxation_time_1e18_per_ohm_m_s": {"300 K": [8.1, 8.0, 9.1, 45], "600 K": [9.7, 9.7, 11, 44], "900 K": [13, 13, 14, 42]}, "conductivity_over_relaxation_time_by_axis_1e18_per_ohm_m_s": {"a": {"300 K": [12, 11, 11, 63], "600 K": [14, 14, 14, 62], "900 K": [18, 18, 18, 59]}, "b": {"300 K": [6.6, 6.7, 9.5, 52], "600 K": [7.9, 8.0, 11, 50], "900 K": [10, 10, 13, 47]}, "c": {"300 K": [6.1, 6.0, 6.5, 21], "600 K": [7.3, 7.3, 7.8, 21], "900 K": [9.2, 9.2, 9.5, 20]}}, "undoped_seebeck_coefficient_microvolt_per_K": {"300 K": 16, "600 K": 12, "900 K": 8}, "undoped_seebeck_coefficient_with_scattering_by_density_of_states_microvolt_per_K": {"300 K": -50, "600 K": -58, "900 K": -51}, "undoped_seebeck_coefficient_by_axis_microvolt_per_K": {"a": {"300 K": 36, "600 K": 41, "900 K": 40}, "b": {"300 K": -28, "600 K": -49, "900 K": -62}, "c": {"300 K": 25, "600 K": 23, "900 K": 22}}, "undoped_conductivity_over_relaxation_time_1e18_per_ohm_m_s": {"300 K": 8.1, "600 K": 9.7, "900 K": 13}, "undoped_conductivity_over_relaxation_time_by_axis_1e18_per_ohm_m_s": {"a": {"300 K": 12, "600 K": 14, "900 K": 18}, "b": {"300 K": 6.6, "600 K": 7.9, "900 K": 10}, "c": {"300 K": 6.1, "600 K": 7.3, "900 K": 9.2}}, "undoped_carriers_of_each_sign_per_cm3": {"300 K": 5.2e+19, "600 K": 7.1e+19, "900 K": 1.1e+20}, "fermi_level_above_the_conduction_band_bottom_eV": {"300 K": [0.18, 0.19, 0.27, 0.66], "600 K": [0.2, 0.21, 0.28, 0.64], "900 K": [0.23, 0.23, 0.28, 0.62]}, "conductivity_mass_in_electron_masses": {"300 K": [0.3, 0.3, 0.34, 0.62], "600 K": [0.33, 0.33, 0.36, 0.64], "900 K": [0.37, 0.37, 0.39, 0.67]}, "seebeck_mass_in_electron_masses": {"300 K": [0.26, 0.26, 0.31, 0.73], "600 K": [0.3, 0.3, 0.35, 0.75], "900 K": [0.37, 0.37, 0.41, 0.74]}, "highest_power_factor_over_relaxation_time_1e10_W_per_m_K2_s": {"300 K": 2.4, "600 K": 8.9, "900 K": 18}, "doping_at_that_power_factor_per_cm3": {"300 K": 5e+20, "600 K": 7e+20, "900 K": 9e+20}, "seebeck_coefficient_at_that_power_factor_microvolt_per_K": {"300 K": -29, "600 K": -49, "900 K": -68}, "overlap_of_these_bands_eV": 0.27}, "ground_state": {"method": "r²SCAN+rVV10", "program": "dft", "energy_above_hull_meV_per_atom": 46, "magnetic_order": "none"}, "notes_on_the_results": {"notes": ["The undoped crystal's own electrons and holes change the coefficient by 10 μV/K or more up to 10²⁰ per cm³ at 300 K, up to 10²⁰ at 600 K and up to 10²⁰ at 900 K, and the second set's often at heavier doping and lower temperature too. Those values, of which some even have their sign reversed, hang on the overlap, and on giving electrons and holes the same relaxation time. r²SCAN can close a real gap. HSE06 gives these bands a gap of 0.19 eV.", "The bands have an overlap of 0.27 eV, against an overlap of 0.26 eV without spin–orbit coupling. A narrow gap or an overlap can change much with the method, and these results with it.", "Within 0.3 eV of their bottom, the conduction bands have minima at the zone-boundary point k = (1, 0, 0) (one valley) and at Γ (one valley, 0.28 eV higher). Here k is in the reciprocal axes of the conventional cell. Valleys with a barrier of under 15 meV between them count as one.", "If the real crystal has a gap, even HSE06 may leave it too narrow or closed, since the structure was relaxed without one, which can move the bonds that set it.", "The undoped values hang on the overlap, and the coefficient above all on the assumption that electrons and holes have the same relaxation time. At 300, 600 and 900 K the two sets disagree even in its sign, so the bands alone don't settle it.", "The highest power factor is sought among the dopings of 10¹⁷ to 10²¹ per cm³ that give the coefficient the carriers' own sign, and leave the Fermi level within 0.5 eV of the overlap. At 300, 600 and 900 K its coefficient is under 100 μV/K in size, so the carriers' own conduction of heat would leave a poor thermoelectric."]}, "run_times": {"this_property": ["r²SCAN single point, 2 runs (8 atoms): 11 s (4×4×4 k-mesh) and 31 s (432 k-points) on 4 vCPUs (AMD EPYC).", "r²SCAN single point with band energies, 2 runs (8 atoms, 245 k-points): 14 s (bands at 183 k-points) and 39 s (bands at 602 k-points) on 16 vCPUs (AMD EPYC).", "r²SCAN single point with band energies (8 atoms, 245 k-points, bands at 11 k-points): 22 s on 4 vCPUs (AMD EPYC).", "r²SCAN+SOC single point with band energies, 4 runs (8 atoms, 245 k-points): from 37 s (bands at 45 k-points) to 89 s (bands at 259 k-points) on 16 vCPUs (AMD EPYC), summing to 3.9 min.", "BoltzTraP2, band interpolation and Boltzmann transport (8 atoms, 10 bands, 459 irreducible k-points): 19 s on 4 vCPUs (AMD EPYC).", "BoltzTraP2, band interpolation and search for valleys (8 atoms, 10 bands, 459 irreducible k-points): 18 s on 4 vCPUs (AMD EPYC).", "Together these used 84 vCPU-minutes."]}}